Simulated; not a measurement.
{"formula": "NaYCoCl6", "space_group": "P-31c", "property": "electric field gradients and quadrupole couplings", "method": {"name": "r²SCAN+U+rVV10 (U = 2.3 eV on Co)", "program": "dft", "known_error": "In our tests on 74 crystals, none a known magnet or with a U, 83 quadrupole couplings lay typically 10% from the measured ones, but small ones can be far off, and in four salts with nearly degenerate d orbitals Fe's Mössbauer splittings were mostly 1.6 to 3 times too large."}, "notes": ["The gradients are for atoms at rest. Vzz is the tensor's principal value of largest size. A coupling is the size of eQVzz/h, for the isotope's tabulated quadrupole moment Q (Stone, IAEA, INDC(NDS)-0833, 2021).", "The gradients are those of the magnetic state, whose order, uneven filling of the orbitals or slight distortion can give a site a gradient or an asymmetry that the structure's symmetry forbids. Where it makes a site's atoms differ, the largest is given. An NQR line leaves out the hyperfine field of that order, which would split it.", "The remaining notes are on the crystal's structure and ground state.", "In our tests on five chlorides and bromides, the gap in r²SCAN with a U was up to 1.5 eV too narrow.", "r²SCAN+U+rVV10 can choose the wrong magnetic order, or give one to a crystal that really has none."], "caution": "The crystal's structure or ground state is in some doubt; see the notes after the results.", "values": {"sites": {"Na": {"Vzz_1e21_V_per_m2": -0.061, "asymmetry": 0.0, "isotope": "23Na", "quadrupole_coupling_size_MHz": 0.152, "highest_NQR_line_MHz": 0.076}, "Y": {"Vzz_1e21_V_per_m2": 2.56, "asymmetry": 0.0}, "Co": {"Vzz_1e21_V_per_m2": 8.17, "asymmetry": 0.0, "isotope": "59Co", "quadrupole_coupling_size_MHz": 82.9, "highest_NQR_line_MHz": 17.8}, "Cl": {"Vzz_1e21_V_per_m2": -6.58, "asymmetry": 0.71, "Vzz_axis": "at 89° to its shortest bond (to Co)", "isotope": "35Cl", "quadrupole_coupling_size_MHz": 13.0, "highest_NQR_line_MHz": 7.02}}}, "structure": {"cell": {"a": 6.522, "c": 11.986}, "sites": [["Na", "2b", 0, 0, 0], ["Y", "2c", "1/3", "2/3", 0.25], ["Co", "2d", "2/3", "1/3", 0.25], ["Cl", "12i", 0.0206, 0.3626, 0.6315]], "relaxed_in": "r²SCAN+U+rVV10 (U = 2.3 eV on Co)", "starting_structure": "a calculated one from the Alexandria database"}, "ground_state": {"method": "r²SCAN+U+rVV10", "program": "dft", "energy_above_hull_meV_per_atom": 14, "magnetic_order": "antiferromagnetic", "kind_of_order_is_decided_in_this_method": false}, "notes_on_the_results": {"notes": ["By Löwdin's projections, Cl's p orbital along the axis of Vzz holds 1.92 electrons, and the two across it 1.82 each on average. These counts move charge from anions to cations, so they compare only between sites with like neighbours, and to about 0.03 electron. In our tests an imbalance of under 0.2 electron followed the gradient poorly.", "The remaining notes are on the crystal's structure and ground state.", "The magnetic order is undecided, since the lowest states are too close to rank with confidence.", "The electrons with a U may settle in several states, and this is the lowest that a search found in this cell."]}, "run_times": {"this_property": ["r²SCAN+U+rVV10 single point with electric field gradients (18 atoms, 144 k-points, spin-polarised): 63 s on 16 vCPUs (Intel Xeon).", "r²SCAN+U+rVV10 single point (18 atoms, 144 k-points, spin-polarised): 1.8 min on 16 vCPUs (Intel Xeon).", "Together these used 46 vCPU-minutes."]}}